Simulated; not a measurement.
{"formula": "Y5Ga3", "space_group": "C2/m", "property": "orbital make-up of the electronic states", "method": {"name": "r²SCAN, with Löwdin's projections of the states", "program": "our DFT code", "known_error": "In our tests on 61 crystals, our DFT code and VASP agreed within 0.05 eV on a centre and 1 point on a share nine times in ten, but another choice of orbitals often changes a share by 10 to 60% of itself, and typically moves a centre by 0.1 eV, or by 0.3 for an early metal's d and 0.7 for a metal's p."}, "notes": ["Our DFT code projects the states on free atoms' orbitals, made orthogonal by Löwdin's method, and our own script averages over energy, so counts and shares are approximate.", "A shell's centre is the mean energy of the middle 80% of its filled states, over all its element's atoms, and its marks are the means around their 10% and 90% points. Its count includes its share of the bonds, so a formally empty shell has one too.", "Energies are from the Fermi level, and states are counted down to −17 eV. A shell may have gaps between its marks, so its centre is a mean and needn't be a level. Weight in a distant band can pull a mark far out, and the centre too.", "Densities of states are of both spins, and are converged to about 5%, except beside narrow peaks and in dips. Those at the Fermi level are averaged over about 0.1 eV, so beside a steep edge they take in its tail.", "The rest of the states lies in shells that aren't named, such as most elements' outer s, or in no orbital, as between the atoms. Most metals' empty p shells aren't projected on, so their neighbours' counts and shares take in part of that weight.", "The d shell of Y is wide enough to take in part of the neighbours' states, so its weight in the filled states and at the Fermi level can be too high."], "caution": "The crystal's structure or ground state is in some doubt; see the notes after the results.", "values": {"filled_shells": {"Y 4d": {"electrons_per_atom": 1.9, "centre_eV": -1.33, "lower_mark_eV": -4.9, "upper_mark_eV": -0.2}, "Ga 4s": {"electrons_per_atom": 1.2, "centre_eV": -5.97, "lower_mark_eV": -7.1, "upper_mark_eV": -3.9}, "Ga 4p": {"electrons_per_atom": 2.6, "centre_eV": -1.37, "lower_mark_eV": -3.4, "upper_mark_eV": -0.4}}, "states_at_the_fermi_level_per_eV_per_atom": 0.67, "mean_states_per_eV_per_atom_in_ranges_from_the_fermi_level": {"−1.5 to 0 eV": 0.98, "−0.3 to 0 eV": 0.8, "0 to 0.3 eV": 0.63, "0 to 1.5 eV": 0.71}, "shares_at_the_fermi_level_percent": {"Y 4d": 67, "Ga 4p": 25, "Ga 4s": 1, "the rest": 7}, "states_at_the_fermi_level_per_eV_per_atom_of_its_element": {"Y 4d": 0.72, "Ga 4s": 0.018, "Ga 4p": 0.45}}, "structure": {"cell": {"a": 8.623, "b": 14.749, "c": 6.603, "beta": 91.55}, "sites": [["Y", "4g", 0, 0.1445, 0], ["Y", "4h", 0, 0.1866, 0.5], ["Y", "4i", 0.2691, 0, 0.2824], ["Y", "8j", 0.1288, 0.3787, 0.228], ["Ga", "4i", 0.0886, 0, 0.6834], ["Ga", "8j", 0.1991, 0.2981, 0.7918]], "relaxed_in": "r²SCAN", "starting_structure": "a calculated one from the Materials Cloud three-dimensional crystals database, as copied in the data set Massive Atomic Diversity"}, "ground_state": {"method": "r²SCAN", "program": "our DFT code", "energy_above_hull_meV_per_atom": 16, "magnetic_order": "ferromagnetic"}, "notes_on_the_results": {"notes": ["Within 1.5 eV of the Fermi level the density of states, per eV and atom and averaged over about 0.1 eV, is highest (1.56) at −0.60 eV. It stays above half of that from −1.08 to −0.12 eV. Within 1.5 eV of the Fermi level it is lowest (0.58) at −1.20 eV.", "The remaining notes are on the crystal's structure and ground state.", "Another structure of this formula, a measured one (COD 1528255) in space group P4/ncc, lies 6 meV per atom below the crystal.", "DFT often gives a metal weak moments that the real one lacks, so this one's may not be real."]}, "run_times": {"this_property": ["Our DFT code, r²SCAN single point with density of states, 2 runs (16 atoms, 150 k-points, 810-point k-mesh for the density of states, spin-polarised): 6.5 to 7.8 min each on 16 vCPUs (AMD EPYC)."]}}